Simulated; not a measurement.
{"stack_from_the_bottom_up": "RhAl(110) | about 10 Å of melt-quenched TaN | RhAl(110)", "subject": "The electrical resistance and the adhesion of a thin melt-quenched film between two conductors, as at the floor of a via in a chip's wiring.", "series": ["Conductors on both sides of about 10 Å of melt-quenched TaN (what changes is the conductor)", "Liners between two crystals of RhAl(110) (what changes is the liner, which is one sheet, a film of about 1 nm, or a few such films)"], "method": {"structure": "Plane-wave PAW r²SCAN in our DFT code, at 0 K, with a smooth cutoff centred on 510 eV and no spin–orbit coupling. The slab has 182 atoms and 75 Å², with vacuum beyond it and a dipole correction. Its crystals share one plane lattice, at which each bulk was relaxed along the normal. Each lead's outer planes keep that bulk's spacing, and the upper ones move as one block. The rest was relaxed with 12 k-points in the plane and 0.2 eV of Gaussian smearing, without spin.", "search": "The film's atoms were placed at random and heated to 5250 K between frozen leads, at a chosen density, on the learned potential PET-MAD-XS. It was cooled at once or within up to 7 ps (with every mass set to 40 u), and then briefly warmed to 700 K with the leads and its thickness free. Of 45 such quenches, PET-MAD picked the lowest that kept both leads whole and were nowhere much ordered, or else the least ordered. r²SCAN relaxed 3, which can order one further, and its lowest is given. So they're small samples of a very fast quench, chosen against order, and neither the film's lowest form nor a deposited film.", "resistance": "Landauer transmission at zero bias between two semi-infinite perfect crystals, from plane-wave PAW DFT in our DFT code, in r²SCAN, PBEsol and LAK (the meta-GGA of Lebeda, Aschebrock and Kümmel), all on one structure. The junction's potential comes from a slab of 302 atoms, with about 15 Å or more of each crystal, k-points that span 38 Å or more, a Gaussian smearing of 0.1 eV and no search for lower electronic states. Each crystal's potential comes from a bulk run of its own. The plane waves fade out smoothly around 510 eV in r²SCAN, 480 eV in PBEsol and 570 eV in LAK. The conductance per area, G, is averaged over the electrons' energies at 300 K, with the atoms at rest, and is summed over 74 inequivalent k-points in r²SCAN, on a fixed mesh of 12×12. With G₁ and G₂ the perfect crystals' ballistic conductances, the specific resistance is 1/G − (1/G₁ + 1/G₂)/2, a formula that takes the arriving electrons' directions to be randomised. 1 fΩ m² is 10⁻¹⁵ Ω m².", "adhesion": "The stack is parted at the weakest rigid cut that was found, which may run through the film, along one of its faces or just inside a lead. The rigid work of separation leaves each half's atoms as they were. The potentials ranked 82 partings, and r²SCAN their best. The relaxed work is the same cut's, and is lowered by any energy that the quenched film frees by rearranging, so that cut or another may relax to much less. The whole film is also parted rigidly from each lead, which strips off any of its light atoms that have bonded to that lead, and can leave one with no neighbour. Each half keeps the stack's plane lattice, and for the relaxed work was shaken and relaxed by r²SCAN, with no search for reconstructions. The energies are single points with 22 k-points and 0.15 eV of smearing, extrapolated to none, each with a search for lower electronic states, which tries other magnetic orders in r²SCAN only. PBEsol and RPBE use r²SCAN's structures, scaled evenly to their own mean volume of the two leads."}, "checks_and_errors": {"resistance": "This method missed its lab check. On sharp joins of 27 pairs of elemental metals, the main method differed from the resistances measured in cold, mostly sputtered multilayers by a factor of 1.8 on average, with 16 too high, and several off by over threefold. A magnet counted by a quarter of the sum of its two spins' resistances. Without the 4 pairs that mix most in those samples the mean factor was 1.6. Where two pairs' measurements differ by over 75%, it ordered them rightly 83% of the time. Through a layer of h-BN it was many orders of magnitude under the one measurement, whose transferred sheet may not have been in clean contact. We found no usable measurement for a conducting liner, a residue or a compound's join. As a second code, SIESTA with TBtrans repeated 88 of our smaller junctions in PBEsol, on the same structures and by the same formula. Of those, 53 had a liner or residue, and 81 were drawn at random. It gave no result on 2 more. It hadn't finished 2 more. Our DFT code's whole resistance differed from SIESTA's by a median 1.9%, and by at most 17%.", "adhesion": "Works of adhesion missed our lab check, on 12 similar pairs, nearly all with Cu. Clean cells at 0 K differed from the measurements, most of which were made hot, by 99% of their size on average (10 too high).", "our_tests_of_these_stacks": "In 12 stacks without a quenched film, longer leads with refined k-points moved the resistance by under 4%, but by 9% through graphene, and in eight denser k-points moved the work by under 1%. The other samples show how much the arrangement matters. No wider repeat or slower quench was tried.", "limits": "Each sample is one small periodic patch, whose atoms are at rest. Semilocal functionals can make an oxide or a nitride conduct too well."}, "layers_in_r²SCAN": {"lower RhAl": {"crystal": "CsCl type", "surface_cells": 6, "principal_strains_in_the_plane_percent": [0.0, 0.0], "strain_along_the_normal_percent": 0.0}, "TaN": {"atoms": {"Ta": 31, "N": 31}, "atoms_per_nm2": 82.4, "range_of_their_heights_A": 8.76}, "upper RhAl": {"crystal": "CsCl type", "surface_cells": 6, "principal_strains_in_the_plane_percent": [0.0, 0.0], "strain_along_the_normal_percent": 0.0, "least_angle_between_its_closest_rows_and_those_of_the_crystal_below_deg": 0}}, "resistance": {"by_method": {"r²SCAN": {"specific_resistance_fOhm_m2": 10.5, "conductance_per_fOhm_m2": 0.07729, "perfect_crystal's_ballistic_conductance_per_fOhm_m2": 0.416, "percent_of_channels_reflected": 81.4, "change_in_the_resistance_on_every_other_k_point_percent": 2.3}, "PBEsol": {"specific_resistance_fOhm_m2": 9.49, "conductance_per_fOhm_m2": 0.0844, "perfect_crystal's_ballistic_conductance_per_fOhm_m2": 0.425, "percent_of_channels_reflected": 80.1, "change_in_the_resistance_on_every_other_k_point_percent": 2.1}, "LAK": {"specific_resistance_fOhm_m2": 11.4, "conductance_per_fOhm_m2": 0.0721, "perfect_crystal's_ballistic_conductance_per_fOhm_m2": 0.406, "percent_of_channels_reflected": 82.2, "change_in_the_resistance_on_every_other_k_point_percent": 0.4}}, "range_across_methods_as_percent_of_their_mean": 18.2, "what_it_adds_to_a_via_of_10_by_10_nm_in_r²SCAN_ohm": 105}, "adhesion": {"the weakest cut": {"rigid_work_of_separation_J_m2": {"r²SCAN": 2.71, "PBEsol": 2.89, "RPBE": 2.14}, "relaxed_work_of_separation_J_m2": {"r²SCAN": 1.9, "PBEsol": 2.11, "RPBE": 1.37}, "where": "The cut parts the whole film cleanly from the lower lead.", "work_functions_of_the_relaxed_faces_in_r²SCAN_eV": {"lower half": 4.92, "upper half": 4.16}}, "lower RhAl | TaN": {"rigid_work_of_parting_the_whole_film_from_that_lead_J_m2": {"r²SCAN": 2.71, "PBEsol": 2.89, "RPBE": 2.14}}, "TaN | upper RhAl": {"rigid_work_of_parting_the_whole_film_from_that_lead_J_m2": {"r²SCAN": 4.01, "PBEsol": 4.16, "RPBE": 3.41}}}, "other_samples": [{"r²SCAN_energy_over_the_given_form_J_m2": 0.039, "r²SCAN_specific_resistance_fOhm_m2": 9.71, "r²SCAN_rigid_work_of_separation_J_m2": 3.51, "r²SCAN_relaxed_work_of_separation_J_m2": 1.87, "notes": ["The film is disordered, apart from any layering.", "The cut parts the whole film cleanly from the upper lead.", "As the halves relaxed, 32 of the film's 62 atoms moved by over 0.5 Å, and the furthest went 1.4 Å."]}, {"r²SCAN_energy_over_the_given_form_J_m2": 0.134, "r²SCAN_specific_resistance_fOhm_m2": 12.0, "r²SCAN_rigid_work_of_separation_J_m2": 2.86, "r²SCAN_relaxed_work_of_separation_J_m2": 1.73, "notes": ["The film is disordered, apart from any layering.", "The cut parts the whole film cleanly from the upper lead.", "As the halves relaxed, 6 of the film's 62 atoms moved by over 0.5 Å, and the furthest went 0.7 Å."]}], "with_copper_for_comparison": {"Cu(111) | about 10 Å of melt-quenched TaN | Cu(111)": {"specific_resistance_fOhm_m2": {"r²SCAN": 3.24, "PBEsol": 3.06, "LAK": 3.36}, "rigid_work_of_separation_J_m2": {"r²SCAN": 2.69, "PBEsol": 2.88, "RPBE": 2.06}, "notes": ["The cut parts the whole film cleanly from the upper lead."]}}, "bonds_and_charges_in_r²SCAN": {"TaN": {"its_atoms": {"N": {"atoms": 31, "mean_bader_charge_e": -1.71}, "Ta": {"atoms": 31, "mean_bader_charge_e": 1.75}}, "their_neighbours": {"N-N": {"shortest_A": 2.49}, "N-Al": {"shortest_A": 1.93, "within_2.3_A": {"for_each_atom": 0.1, "mean_A": 2.07}}, "N-Rh": {"shortest_A": 2.22, "within_2.56_A": {"for_each_atom": 0.0, "mean_A": 2.22}}, "N-Ta": {"shortest_A": 1.94, "within_2.59_A": {"for_each_atom": 4.4, "mean_A": 2.14}}, "Ta-N": {"shortest_A": 1.94, "within_2.59_A": {"for_each_atom": 4.4, "mean_A": 2.14}}, "Ta-Al": {"shortest_A": 2.81, "within_3.19_A": {"for_each_atom": 0.5, "mean_A": 2.99}}, "Ta-Rh": {"shortest_A": 2.39, "within_3.44_A": {"for_each_atom": 0.5, "mean_A": 2.85}}, "Ta-Ta": {"shortest_A": 2.67, "within_3.48_A": {"for_each_atom": 7.7, "mean_A": 3.11}}}, "the_leads'_atoms_that_it_touches_beyond_that_range": {"Al": {"atoms": 10, "mean_bader_charge_e": 1.91}, "Rh": {"atoms": 12, "mean_bader_charge_e": -2.14}}}, "the leads' deeper relaxed planes": {"lower RhAl": {"Al": {"atoms": 12, "mean_bader_charge_e": 2.14}, "Rh": {"atoms": 12, "mean_bader_charge_e": -2.04}}, "upper RhAl": {"Rh": {"atoms": 12, "mean_bader_charge_e": -2.11}, "Al": {"atoms": 12, "mean_bader_charge_e": 2.14}}}, "net_bader_charge_e_per_nm2": {"lower RhAl": 0.9, "TaN": 1.7, "upper RhAl": -2.6}}, "notes": ["The film is disordered, apart from any layering: in its most ordered slice of 16 heavy atoms, the strongest Bragg peak off the normal has 0.76 of a lattice's amplitude, against 0.70 for random places.", "Of its 31 N atoms, the lower lead bonds to 4 and the upper to none.", "As the halves relaxed, none of the film's 62 atoms moved by over 0.5 Å, and the furthest went 0.4 Å.", "r²SCAN found moments of up to 0.7 μB in the rigid upper half, counting the slab's far faces.", "PBEsol found moments of up to 0.3 μB in the rigid upper half, counting the slab's far faces.", "RPBE found moments of up to 0.7 μB in the rigid upper half, counting the slab's far faces."], "structure": {"about": "The relaxed slab. Its first 24 atoms and its next 24 are perfect crystal, which the lower and the upper lead continue.", "cell_A": [[8.9357, 0.0, 0.0], [2.9786, 8.4246, 0.0], [0.0, 0.0, 43.0]], "atoms_A": [["Al", 4.468, 2.106, 8.606], ["Al", 4.468, 6.318, 8.606], ["Al", 1.489, 2.106, 8.606], ["Al", 10.425, 6.318, 8.606], ["Al", 7.446, 2.106, 8.606], ["Al", 7.446, 6.318, 8.606], ["Rh", 2.979, 0.0, 8.606], ["Rh", 2.979, 4.212, 8.606], ["Rh", 0.0, 0.0, 8.606], ["Rh", 8.936, 4.212, 8.606], ["Rh", 5.957, 0.0, 8.606], ["Rh", 5.957, 4.212, 8.606], ["Al", 4.468, 0.0, 6.5], ["Al", 4.468, 4.212, 6.5], ["Al", 1.489, 0.0, 6.5], ["Al", 1.489, 4.212, 6.5], ["Al", 7.446, 0.0, 6.5], ["Al", 7.446, 4.212, 6.5], ["Rh", 5.957, 6.318, 6.5], ["Rh", 2.979, 2.106, 6.5], ["Rh", 2.979, 6.318, 6.5], ["Rh", 8.936, 2.106, 6.5], ["Rh", 8.936, 6.318, 6.5], ["Rh", 5.957, 2.106, 6.5], ["Rh", 10.298, 5.876, 33.931], ["Rh", 1.362, 1.663, 33.931], ["Rh", 4.341, 5.876, 33.931], ["Rh", 4.341, 1.663, 33.931], ["Rh", 7.32, 5.876, 33.931], ["Rh", 7.32, 1.663, 33.931], ["Al", 8.809, 3.769, 33.931], ["Al", 2.852, 7.982, 33.931], ["Al", 2.852, 3.769, 33.931], ["Al", 5.83, 7.982, 33.931], ["Al", 5.83, 3.769, 33.931], ["Al", 8.809, 7.982, 33.931], ["Rh", 1.362, 3.769, 36.038], ["Rh", 4.341, 7.982, 36.038], ["Rh", 4.341, 3.769, 36.038], ["Rh", 7.32, 7.982, 36.038], ["Rh", 7.32, 3.769, 36.038], ["Rh", 10.298, 7.982, 36.038], ["Al", 8.809, 1.663, 36.038], ["Al", 2.852, 5.876, 36.038], ["Al", 2.852, 1.663, 36.038], ["Al", 5.83, 5.876, 36.038], ["Al", 5.83, 1.663, 36.038], ["Al", 8.809, 5.876, 36.038], ["Al", 4.392, 8.39, 15.31], ["Al", 1.511, 4.284, 14.932], ["Al", 7.441, 0.004, 14.886], ["Al", 7.439, 4.218, 14.978], ["Al", 4.332, -0.007, 15.209], ["Al", 4.499, 4.192, 15.183], ["Rh", 2.966, 6.365, 14.795], ["Rh", 8.971, 2.117, 14.996], ["Rh", 8.831, 6.43, 14.929], ["Rh", 5.969, 2.076, 14.784], ["Rh", 5.851, 6.311, 14.859], ["Rh", 2.983, 2.084, 14.765], ["Al", 4.49, 6.321, 12.803], ["Al", 1.461, 2.11, 12.815], ["Al", 10.392, 6.336, 12.831], ["Al", 7.507, 2.108, 12.802], ["Al", 7.413, 6.339, 12.856], ["Al", 4.465, 2.105, 12.749], ["Rh", 2.989, 4.219, 12.781], ["Rh", 0.019, 0.026, 12.779], ["Rh", 8.932, 4.233, 12.838], ["Rh", 5.952, 0.003, 12.779], ["Rh", 5.968, 4.19, 12.781], ["Rh", 2.975, -0.007, 12.787], ["Al", 4.469, 4.216, 10.704], ["Al", 1.5, 0.0, 10.709], ["Al", 1.494, 4.224, 10.72], ["Al", 7.449, 0.0, 10.72], ["Al", 7.446, 4.218, 10.714], ["Al", 4.454, -0.006, 10.713], ["Rh", 2.972, 2.11, 10.689], ["Rh", 2.976, 6.328, 10.705], ["Rh", 8.941, 2.124, 10.692], ["Rh", 8.929, 6.314, 10.709], ["Rh", 5.965, 2.1, 10.69], ["Rh", 5.958, 6.311, 10.694], ["Rh", 7.239, 3.748, 27.479], ["Rh", 10.277, 7.958, 27.536], ["Rh", 1.389, 3.761, 27.646], ["Rh", 4.363, 8.004, 27.646], ["Rh", 4.334, 3.762, 27.687], ["Rh", 7.367, 7.943, 27.705], ["Al", 5.816, 1.624, 27.62], ["Al", 8.761, 5.811, 27.538], ["Al", 8.835, 1.664, 27.594], ["Al", 2.918, 5.883, 27.638], ["Al", 2.92, 1.622, 27.578], ["Al", 5.802, 5.887, 27.578], ["Rh", 7.324, 1.647, 29.717], ["Rh", 10.289, 5.883, 29.723], ["Rh", 1.363, 1.672, 29.762], ["Rh", 4.344, 5.888, 29.761], ["Rh", 4.336, 1.68, 29.773], ["Rh", 7.311, 5.842, 29.734], ["Al", 8.802, 7.969, 29.712], ["Al", 8.779, 3.761, 29.654], ["Al", 2.859, 7.984, 29.701], ["Al", 2.826, 3.771, 29.744], ["Al", 5.842, 7.991, 29.746], ["Al", 5.857, 3.764, 29.701], ["Rh", 10.299, 7.982, 31.823], ["Rh", 1.351, 3.779, 31.832], ["Rh", 4.339, 7.982, 31.839], ["Rh", 4.343, 3.778, 31.835], ["Rh", 7.325, 7.973, 31.832], ["Rh", 7.322, 3.755, 31.828], ["Al", 8.806, 5.87, 31.831], ["Al", 8.81, 1.663, 31.836], ["Al", 2.845, 5.878, 31.838], ["Al", 2.849, 1.668, 31.849], ["Al", 5.837, 5.87, 31.843], ["Al", 5.832, 1.662, 31.839], ["N", 3.327, 5.596, 18.971], ["Ta", 7.492, 5.477, 20.356], ["Ta", 7.203, 2.611, 20.009], ["N", 5.667, 1.127, 20.492], ["N", 5.885, 4.197, 19.853], ["N", 8.939, 3.93, 20.077], ["N", 10.131, 4.951, 22.209], ["N", 10.094, 8.234, 17.825], ["N", 2.619, 7.197, 21.104], ["Ta", 10.524, 5.445, 20.196], ["Ta", 10.26, 8.365, 20.031], ["N", 1.53, 2.242, 21.937], ["Ta", 4.642, 6.561, 20.488], ["Ta", 3.956, 3.733, 19.539], ["N", 3.958, 4.872, 21.47], ["Ta", 8.713, 1.214, 17.597], ["Ta", 2.581, 0.02, 18.291], ["Ta", 1.423, 2.057, 25.231], ["Ta", 3.67, 0.735, 24.019], ["N", 4.407, 0.165, 17.257], ["Ta", 2.792, 3.661, 22.437], ["Ta", 0.844, 0.33, 22.09], ["Ta", 10.549, 5.029, 25.278], ["N", 5.478, 1.471, 24.942], ["Ta", 4.655, 3.292, 25.283], ["N", 4.536, 3.54, 17.401], ["N", 1.792, 4.544, 16.824], ["N", 3.124, 6.272, 24.277], ["Ta", 1.327, 2.285, 19.834], ["N", 4.486, 2.34, 22.718], ["Ta", 10.609, 6.813, 22.96], ["N", 7.891, 5.38, 16.647], ["N", 5.467, 4.776, 24.225], ["N", 9.164, 6.155, 24.225], ["Ta", 2.363, 6.49, 17.379], ["N", 6.223, 6.558, 18.885], ["N", 6.867, 7.155, 24.535], ["Ta", 7.526, 2.064, 25.14], ["Ta", 8.643, 3.293, 22.468], ["Ta", 9.014, 4.085, 17.91], ["Ta", 7.526, 5.083, 24.8], ["Ta", 3.76, 1.299, 21.059], ["Ta", 5.204, 6.686, 23.567], ["Ta", 8.427, 6.988, 17.948], ["Ta", 3.022, 7.967, 25.411], ["Ta", 2.609, 2.775, 17.128], ["N", 8.071, 1.411, 21.512], ["N", 1.598, 0.261, 24.092], ["Ta", 5.821, 4.088, 22.291], ["N", 3.243, 1.87, 19.014], ["N", 8.967, 3.548, 24.584], ["N", 3.878, 7.924, 17.429], ["N", 8.87, 6.854, 20.0], ["Ta", 8.735, 7.849, 25.266], ["N", 6.168, 6.149, 21.795], ["N", 7.493, 0.179, 24.1], ["Ta", 6.293, 1.229, 22.661], ["N", 1.969, 0.193, 20.345], ["N", 2.776, 3.579, 24.493], ["Ta", 5.7, 1.798, 17.141], ["Ta", 6.221, 4.803, 17.72], ["N", 7.231, 2.905, 17.898]]}, "run_times": ["r²SCAN relaxation of a bulk crystal, in our DFT code (2 atoms): 10 s on 16 vCPUs (AMD EPYC).", "r²SCAN relaxation of the bulk crystals on their common plane lattice, in our DFT code (2 atoms): 14 s on 16 vCPUs (Intel Xeon).", "melting and quenching of the film with the learned potentials PET-MAD-XS and PET-MAD (182 atoms): 1,959 s on 16 vCPUs (AMD EPYC).", "r²SCAN relaxation of the stack, in our DFT code, 3 runs (182 atoms): 1,090 to 9,688 s each on 32 vCPUs (AMD EPYC, Intel Xeon).", "r²SCAN single point, in our DFT code, 11 runs (122 to 182 atoms): 88 to 290 s each on one H100.", "r²SCAN single point, in our DFT code, in which at least one calculation stopped for want of memory: 4,340 s on 32 vCPUs (Intel Xeon).", "search for the weakest rigid cut with the learned potentials PET-MAD-XS and PET-MAD, 3 runs (182 atoms): 117 to 176 s each on 16 vCPUs (AMD EPYC, Intel Xeon).", "r²SCAN single point, in our DFT code, 8 runs (48 to 60 atoms): 600 to 1,487 s each on 16 vCPUs (AMD EPYC, Intel Xeon, Intel Xeon 6975P-C, Intel Xeon Platinum 8259CL).", "r²SCAN relaxation of one of the parted halves, in our DFT code, 3 runs (60 atoms): 118 to 205 s each on 16 vCPUs (Intel Xeon, Intel Xeon 6975P-C).", "PBEsol relaxation of a bulk crystal, in our DFT code (2 atoms): 12 s on 16 vCPUs (AMD EPYC).", "PBEsol single point, in our DFT code, 3 runs (60 atoms): 244 to 504 s each on 16 vCPUs (AMD EPYC, Intel Xeon).", "RPBE relaxation of a bulk crystal, in our DFT code (2 atoms): 14 s on 16 vCPUs (AMD EPYC).", "RPBE single point, in our DFT code, 3 runs (60 atoms): 250 to 884 s each on 16 vCPUs (AMD EPYC, Intel Xeon).", "r²SCAN relaxation of one of the parted halves, in our DFT code, 3 runs (122 atoms): 36 to 45 s each on one H100.", "PBEsol single point, in our DFT code, 4 runs (122 to 182 atoms): 43 to 59 s each on one H100.", "RPBE single point, in our DFT code, 4 runs (122 to 182 atoms): 42 to 58 s each on one H100.", "r²SCAN transmission in our DFT code, 4 runs (302 atoms): 156 to 650 s each on one H100.", "PBEsol transmission in our DFT code (302 atoms): 166 s on one H100.", "LAK transmission in our DFT code (302 atoms): 178 s on one H100."]}